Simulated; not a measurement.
{"formula": "ZnSO4", "space_group": "Pnma", "property": "surface energy and band edges", "of": {"face": "(0 1 1)", "termination": "half a plane of ZnO2, with O at 0.95 Å beneath it as cut"}, "method": {"name": "r²SCAN on a slab, with HSE06 for the band edges that are marked so", "program": "dft", "known_error": "In our tests on ten faces, ionisation energies were on average 0.4 eV off in HSE06 and 0.8 in r²SCAN, and up to 1.1 and 1.7 too low (MgO), and seven faces' affinities 0.3 and 0.4 eV off on average, and up to 0.9 and 1.2; the surface energy is untested."}, "notes": ["The band edges are the crystal's own, and leave out the face's states in the gap.", "The cut leaves half of one plane on each side, and a face that ends in a whole plane can have very different values.", "The cut breaks 14.2 Zn–O (1.97 to 2.28 Å) bonds per nm², for the two new faces together.", "The slab is bare and stoichiometric. A learned potential (PET-OMat) chose its cut and starting positions, from which r²SCAN relaxed it, with its middle held. A reconstruction may have been missed.", "The remaining notes are on the crystal's structure and ground state.", "The gap in r²SCAN is typically 20 to 30% too narrow, by our tests."], "caution": "Some of these results are doubtful; see the notes after them.", "structure": {"cell": {"a": 8.615, "b": 6.678, "c": 4.763}, "sites": [["Zn", "4a", 0, 0, 0], ["S", "4c", 0.1785, 0.25, 0.4709], ["O", "4c", 0.1261, 0.25, 0.7676], ["O", "4c", 0.353, 0.25, 0.453], ["O", "8d", 0.125, 0.0663, 0.3331]], "relaxed_in": "r²SCAN", "starting_structure": "a measured one from the Crystallography Open Database", "slab": {"atoms": 120, "thickness_A": 19.4, "surface_cell": {"a": 8.2, "b": 8.62, "gamma": 90.0}}}, "values": {"surface_energy_J_per_m2": 0.45, "ionisation_energy_eV": 8.58, "electron_affinity_eV": 3.74, "ionisation_energy_hse06_eV": 9.54, "electron_affinity_hse06_eV": 3.3, "gap_at_face_eV": 4.5, "filled_surface_states_above_valence_top_eV": 0.34, "tensile_surface_stress_averaged_over_directions_N_per_m": -0.4, "outer_atoms_move_out_from_slab_middle_A": {"Zn": -0.81, "O": 0.06}}, "ground_state": {"method": "r²SCAN", "program": "dft", "energy_above_hull_meV_per_atom": 0, "magnetic_order": "none"}, "notes_on_the_results": {"notes": ["Relaxing moves Zn atoms by up to 1.2 Å, so the values are of a face that has rearranged, and may no longer end as it was cut.", "Relaxed in a learned potential, the crystal itself gains a little by distorting, which may have lowered this surface energy by up to 0.03 J/m²."]}, "run_times": {"this_property": ["The learned potential PET-OMat, first guess at the structure, which DFT may not use (24 atoms): 15 s on 4 vCPUs (AMD EPYC).", "The learned potential PET-OMat, screening and relaxations of candidate slabs, 4 runs: from 3.2 min (at most 128 atoms, 1 face) to 14 min (at most 128 atoms, 12 faces) on 16 vCPUs (AMD EPYC), summing to 25 min.", "r²SCAN relaxation in a fixed cell, 2 runs (cell with vacuum, 6 steps): 51 s (48 atoms, 8 k-points) and 60 s (72 atoms, 4 k-points) on 4 vCPUs (Intel Xeon 6975P-C).", "r²SCAN relaxation in a fixed cell, 8 runs (cell with vacuum): from 15 s (48 atoms, 8 k-points, 6 steps) to 91 s (120 atoms, 4 k-points, 8 steps) on 16 vCPUs, summing to 6.7 min.", "r²SCAN single point, 9 runs: from 6 s (24 atoms, 45 k-points) to 1.9 min (72 atoms, 9 k-points, cell with vacuum) on 4 vCPUs, summing to 5.0 min.", "r²SCAN single point, 9 runs (cell with vacuum): from 15 s (72 atoms, 10 k-points) to 56 s (72 atoms, 15 k-points) on 16 vCPUs, summing to 4.7 min.", "r²SCAN single point with band energies, 5 runs (cell with vacuum): from 68 s (72 atoms, 10 k-points, bands at 18 k-points) to 3.1 min (120 atoms, 9 k-points, bands at 16 k-points) on 16 vCPUs (Intel Xeon), summing to 8.6 min.", "r²SCAN single point with band energies, 2 runs (24 atoms, bands at 1 k-point): 6 s (24 k-points) and 13 s (45 k-points) on 4 vCPUs.", "HSE06 single point, 6 runs: from 25 s (24 atoms, 24 k-points) to 2.8 min (48 atoms, 6 k-points, cell with vacuum) on 16 vCPUs (Intel Xeon), summing to 10 min.", "Together these used 15 vCPU-hours.", "These runs were for 5 cuts of its faces together."]}}